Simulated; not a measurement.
{"film": "amorphous In–Zn oxide (In:Zn = 2:1)", "defect": "an oxygen vacancy", "method": "Plane-wave PAW DFT in VASP 6.6.1, with the potentials In_d, Ga_d_GW, Zn, O and H, at 450 eV, in a periodic amorphous cell of about 72 metal atoms, made self-consistent at the one k-point (¼, ¼, ¼). Each run begins with a rough one in PBEsol, which in a charged cell gives a BRMIX warning, as it starts from neutral atoms. Every run is a single point at a structure that r²SCAN relaxed in our DFT code, in a cell that a learned potential had quenched. A defect's structure is a minimum from a search about one site. It needn't be the lowest there, nor its charge the stable one. The cell has one defect for about 100 O, and a uniform background cancels any charge. Its O are matched to the perfect film's by the least movement, which also names any vacant site, and a distance from the defect is from the nearest of that site and its H. r²SCAN and LAK are meta-GGAs, and HSE06 is a screened hybrid. A shift is a core electron's binding energy, as XPS sees it, less its element's mean in the perfect cell. An initial-state shift has no hole, and is that of the depth of r²SCAN's 1s level, for the metals too. A shift with the hole comes from the cost in total energy of taking an electron from one atom's O 1s, In 3d, Ga 2p or Zn 2p shell and out of the cell, while the valence electrons relax, without spin, and the atoms and the other core electrons are held. That cost less the 1s level's depth is set against its mean over eight O, or two atoms of that metal, drawn at random from the perfect cell, and the difference is added to the initial-state shift. A defect's cell is aligned with the perfect one on the levels of the half of the atoms that lie furthest from the defect. The atoms described are any hydroxyl's O, the nearest metal to any H on metal and, where electrons are trapped, the nearby metal or pair of metals whose spheres gain most s electrons in r²SCAN. Beside an H, those must also match the metals that hold the electrons in our DFT code. If that leaves no O or no metal, the most changed one is added, which is that within 4 Å whose 1s level the defect moves most, up or down. In, Ga and Zn count as bonded to O within 2.65, 2.35 and 2.5 Å, and to H within 2.45, 2.2 and 2.25, and H to O within 1.3.", "film's_making": "The film is modelled by 8 cubic, periodic and stoichiometric cells of 168 atoms, with no surface and no hydrogen of their own. A learned potential cooled each from a melt, at 30 K/ps from 1,900 to 700 K, at no pressure. Most compositions were cooled more slowly, but those like this one then tend to crystallise. r²SCAN relaxed the cells to zero pressure, though a cube keeps a shear stress of about 1 GPa, and aged them: it put a vacancy (neutral, and +2) or a proton at each O, or a hydride beside each metal atom, relaxed, undid that and relaxed again, and kept any form that was over 0.04 eV lower with no O–O or metal–metal bond. A wider search can still find lower ones. A sputtered or ALD film isn't made so, and its structure may differ.", "known_errors": "An initial-state shift can have the wrong sign beside a defect: in our first 450 or so defects, r²SCAN's hole added 0.4 to 1.0 eV at a hydroxyl, and took 0.3 to 1.0 eV from a metal with trapped electrons, 0.2 ± 0.1 from a hydride's metal and 0.1 ± 0.2 from an O beside a vacancy. Beside a charged defect that was alone, with no free carriers, the shifts would be roughly 0.2 eV higher for each positive charge and lower for each negative one, which can be 100% of them, and that isn't added. The few drawn atoms leave the zero of the shifts with a hole unsure by about 0.04 eV, or 8% of a shift of 0.5 eV. In five defects' cells, a cutoff of 600 eV or four k-points moved r²SCAN's shifts by at most 0.01 eV, or 2% of their mean size. Between gases, such shifts were within about 5% of those of PySCF with all electrons, though each metal had only two or three gases. No larger cell was tried, and no second code has repeated a film.", "lab_check": "Against hydroxyls' measured O 1s shifts in eight crystalline hydroxides and oxyhydroxides, r²SCAN's were 14% (0.16 eV) off on average, mostly too small, which passes our bar of 25%. LAK's and HSE06's were 12% off. In amorphous InGaZnO₄, ZnGa₂O₄ and ZnAl₂O₄, seven separations of O 1s from a metal's line, less the same in that metal's own oxide, were 92% (0.23 eV) off in r²SCAN, which misses that bar, though the sources themselves scatter by 0.1 to 0.3 eV. The shifts of metal–metal bonds in GaSe and InSe had the right sign and were 33% too small, but are too few for a test. No shift at a vacancy or a hydride was checked.", "series": "XPS shifts: oxygen vacancies in amorphous In–Zn oxide (In:Zn = 2:1)", "cell": {"name": "cell 7, site 147", "atoms_with_no_defect": "In48 Zn24 O96", "side_Å": 13.01, "film's_density_g/cm³": 6.48}, "charge": "+2", "metals_about_the_vacant_site_in_the_perfect_film": "In3Zn", "atoms_within_4_Å_of_the_defect_or_described_below,_by_their_numbers_in_this_cell,_xyz_in_Å": "the vacant site: 0.00 0.00 0.00; In 9: -1.75 0.77 1.21; O 74: -1.06 -1.38 1.51; In 11: 0.94 -1.83 1.04; O 156: 1.05 -1.90 -1.00; In 8: 0.44 -0.57 -2.51; Zn 63: 1.64 1.24 1.80; O 100: -1.43 2.37 -0.10; O 89: 2.50 1.31 0.12; O 107: -0.24 1.37 2.49; O 162: -1.37 0.46 -2.61; O 132: 1.23 1.39 -2.39; O 126: 1.89 -0.61 2.35; O 79: -3.09 -0.15 -0.10; In 44: -0.65 2.42 -2.07; In 12: -2.94 -2.22 0.41; O 108: -1.70 -3.58 -0.43", "about_this_form": ["The film doesn't go back once this defect is undone, so its changes include a lasting rearrangement."], "atoms": [{"line": "O 1s of atom 156", "is": "the most changed O within 4 Å", "neighbours_(and_how_many_O_each_metal_has)": "In at 2.04 Å (4 O), In at 2.10 Å (5 O), In at 2.34 Å (5 O), In at 2.47 Å (6 O)", "from_the_defect_Å": 2.39, "in_the_perfect_film": "In at 2.06 Å (5 O), In at 2.17 Å (6 O), In at 2.25 Å (6 O), In at 2.30 Å (5 O)", "moved_from_there_Å": 0.38, "initial-state_shift_in_r²SCAN_eV": 0.45, "of_which_the_change_from_the_perfect_film_eV": 0.54, "shift_with_the_hole_eV": {"r²SCAN": 0.39, "LAK": 0.41, "HSE06": 0.42}}, {"line": "In 3d of atom 9", "is": "the most changed metal within 4 Å", "neighbours": "O at 2.06, 2.09, 2.09, 2.09 and 2.28 Å; nearest metal In at 3.25 Å", "from_the_defect_Å": 2.26, "in_the_perfect_film": "O at 2.08, 2.08, 2.09, 2.11 and 2.15 Å; nearest metal Zn at 3.16 Å", "moved_from_there_Å": 0.3, "initial-state_shift_in_r²SCAN_eV": 0.07, "of_which_the_change_from_the_perfect_film_eV": 0.63, "shift_with_the_hole_eV": {"r²SCAN": 0.07, "LAK": 0.05, "HSE06": 0.13}}], "other_atoms_within_4_Å": {"columns": "the atom (and its neighbours), its distance from the defect in Å, its initial-state shift in r²SCAN, and the change in that from the perfect film, in eV", "rows": ["O 74 (In4, was In3) 2.30 0.55 0.54", "In 11 (4 O, was 5 O) 2.31 0.05 0.41", "In 8 (5 O, was 6 O) 2.61 0.10 0.28", "Zn 63 (4 O, was 5 O) 2.73 -0.17 0.08", "O 100 (In3) 2.77 0.09 0.19", "O 89 (In2Zn) 2.83 -0.48 0.21", "O 107 (In2Zn2) 2.85 0.49 0.36", "O 162 (In4) 2.98 0.22 0.30", "O 132 (In4) 3.02 -0.02 0.20", "O 126 (In2Zn, was In2Zn2) 3.08 -0.29 -0.21", "O 79 (In4) 3.09 0.44 0.17", "In 44 (5 O) 3.25 -0.08 -0.09", "In 12 (5 O) 3.70 -0.12 0.03", "O 108 (In2Zn, was In2Zn2) 3.99 -0.46 -0.37"]}, "initial-state_shifts_in_r²SCAN_of_the_cell's_95_O": {"mean_change_from_the_perfect_film_of_the_10_within_4_Å_eV": 0.19, "greatest_eV": {"here": 0.88, "at_the_same_sites_in_the_perfect_film": 0.89}, "number_over_+0.8_eV": {"here": 1, "at_the_same_sites_in_the_perfect_film": 1}}, "rough_addition_to_the_shifts_beside_the_defect_if_it_were_alone,_with_no_background_or_free_carriers,_as_a_point_charge_in_the_film's_calculated_static_permittivity_eV": 0.36, "mean_seconds_for_one_hole_on_16_vCPUs,_with_the_last_two_starting_from_r²SCAN's_orbitals": {"the start in PBEsol": 212, "r²SCAN": 454, "LAK": 468, "HSE06": 2068}, "run_times": ["r²SCAN ground state, with core levels and field gradients, in VASP, 2 runs (167 to 168 atoms): 639 to 968 s each on 16 vCPUs (AMD EPYC).", "single points with a core hole in r²SCAN, then LAK, then HSE06, in VASP, 2 runs (167 atoms): 3,019 to 3,386 s each on 16 vCPUs (AMD EPYC, Intel Xeon).", "LAK ground state, with core levels and field gradients, in VASP (167 atoms): 646 s on 16 vCPUs (Intel Xeon).", "HSE06 ground state, with core levels and field gradients, in VASP (167 atoms): 2,616 s on 16 vCPUs (AMD EPYC)."]}